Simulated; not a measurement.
{"formula": "Zr2PdZn3", "space_group": "Fmmm", "property": "electric field gradients and quadrupole couplings", "method": {"name": "r²SCAN", "program": "our DFT code", "known_error": "In our tests on 74 crystals, 83 quadrupole couplings of various elements lay typically 10% from the measured ones, and within 25% four times in five, though small ones can be far off."}, "notes": ["The gradients are for atoms at rest. Vzz is the tensor's principal value of largest size. A coupling is the size of eQVzz/h, for the isotope's tabulated quadrupole moment Q (Stone, IAEA, INDC(NDS)-0833, 2021). A site's number counts its element's sites in the structure's order.", "The gradient at Pd is what is left of large parts that cancel. In our repeats of gradients over 0.3 × 10²¹ V/m² that passed our other checks, our DFT code's and VASP's sizes differed by over a quarter at 3 of 36 sites of Pd and 12 of 55 of Pt."], "caution": "Some of these results are doubtful; see the notes after them.", "structure": {"cell": {"a": 5.762, "b": 8.966, "c": 15.502}, "sites": [["Zr", "8f", 0.25, 0.25, 0.25], ["Zr", "8g", 0.2454, 0, 0], ["Pd", "8i", 0, 0, 0.1666], ["Zn", "8i", 0, 0, 0.3353], ["Zn", "16m", 0, 0.2474, 0.4178]], "relaxed_in": "r²SCAN", "starting_structure": "a calculated one from the Alexandria database"}, "values": {"sites": {"Zr1": {"Vzz_1e21_V_per_m2": -4.86, "asymmetry": 0.72, "isotope": "91Zr", "quadrupole_coupling_size_MHz": 20.7, "highest_NQR_line_MHz": 5.74}, "Zr2": {"Vzz_1e21_V_per_m2": -2.42, "asymmetry": 0.63, "isotope": "91Zr", "quadrupole_coupling_size_MHz": 10.3, "highest_NQR_line_MHz": 2.9}, "Pd": {"Vzz_1e21_V_per_m2": 9.92, "asymmetry": 0.08, "isotope": "105Pd", "quadrupole_coupling_size_MHz": 158, "highest_NQR_line_MHz": 47.4}, "Zn1": {"Vzz_1e21_V_per_m2": 5.1, "asymmetry": 0.44, "Vzz_axis": "along a", "isotope": "67Zn", "quadrupole_coupling_size_MHz": 15.1, "highest_NQR_line_MHz": 4.36}, "Zn2": {"Vzz_1e21_V_per_m2": 5.39, "asymmetry": 0.41, "Vzz_axis": "along a", "isotope": "67Zn", "quadrupole_coupling_size_MHz": 15.9, "highest_NQR_line_MHz": 4.63}}}, "ground_state": {"method": "r²SCAN", "program": "our DFT code", "energy_above_hull_meV_per_atom": 44, "magnetic_order": "none"}, "notes_on_the_results": {"notes": ["At Zr1, Zr2 and Pd, a coarser mesh of k-points may change the gradient by up to a quarter, or by 0.04 × 10²¹ V/m² where it is small."]}, "run_times": {"this_property": ["Our DFT code, r²SCAN single point with electric field gradients, 2 runs (12 atoms): 12 s (504 k-points) and 27 s (960 k-points) on 16 vCPUs (AMD EPYC)."]}}